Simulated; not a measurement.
{"formula": "Rb2NaEuF6", "space_group": "I4/m", "property": "refractive index and optical absorption", "method": {"name": "r²SCAN by independent particles, moved to HSE06's gap, without excitons, local fields, phonons or spin–orbit coupling", "program": "dft", "known_error": "We have no test on magnets, and in our tests on 54 other crystals with direct gaps over 1.2 eV, it missed the refractive index measured below the gap by 3% on average."}, "notes": ["Spin–orbit coupling, which is left out, splits a partly filled f shell, and may change the gap and this spectrum markedly.", "The onsets share the error of HSE06's gap. We have no test on trivalent europium, whose empty 4f level may set the gap, and in our tests on three chalcogenides of divalent europium, whose gaps start from 4f levels, HSE06 was 1 to 1.5 eV narrower than the measured gap.", "Coordinates of k are in the reciprocal axes of the conventional cell.", "The remaining notes are on the crystal's structure and ground state.", "r²SCAN puts Eu's filled 4f levels too high, which narrows the gap of a compound of divalent Eu or closes it, and its volume can be 5% too small. It also binds trivalent Eu too weakly, by about 0.6 eV for each Eu atom beyond its usual error, in our test against measurement.", "Beside the open 4f shell of trivalent Ce, Eu or Yb, the gap in r²SCAN usually opens at the 4f levels, and was 4 to 8 times too narrow in our tests on five oxides.", "r²SCAN can choose the wrong magnetic order, or give one to a crystal that really has none."], "caution": "Some of these results are doubtful; see the notes after them.", "values": {"refractive_index_at_long_wavelengths": 1.4, "electronic_permittivity": 1.96, "refractive_index_at_589_nm": 1.4, "refractive_index_at_589_nm_by_polarisation": {"across c": 1.41, "along c": 1.4}, "birefringence_at_long_wavelengths": 0.005, "birefringence_at_589_nm": 0.005, "abbe_number": 130, "onset_of_direct_absorption_at_1_per_μm_eV": 7.3, "onset_above_band_gap_eV": 2.09, "onset_of_direct_absorption_at_10_per_μm_eV": 8.63, "direct_absorption_at_589_nm_per_μm": 0, "efficiency_of_an_ideal_solar_cell_0.5_μm_thick_by_direct_absorption_percent": 0.0}, "structure": {"cell": {"a": 6.253, "c": 9.046}, "sites": [["Rb", "4d", 0, 0.5, 0.25], ["Na", "2a", 0, 0, 0], ["Eu", "2b", 0, 0, 0.5], ["F", "4e", 0, 0, 0.2529], ["F", "8h", 0.2105, 0.2967, 0]], "relaxed_in": "r²SCAN", "starting_structure": "a calculated one, made by putting other elements into a structure from the Materials Project or the Crystallography Open Database and relaxing it with the learned potential PET-OMat"}, "ground_state": {"method": "r²SCAN", "program": "dft", "energy_above_hull_meV_per_atom": 25, "magnetic_order": "ferromagnetic", "kind_of_order_is_decided_in_this_method": false}, "notes_on_the_results": {"notes": ["Every transition is moved up by 4.34 eV, which makes the least direct gap 5.23 eV, as in HSE06. That is also its band gap, to within 0.02 eV.", "The transition across r²SCAN's least direct gap, at a point near k = (0.1, 0.45, 0), is forbidden or nearly so: its Kane energy 2|p|²/m is under 0.01 eV. No transition at that point up to 3.0 eV higher has a mean Kane energy of 1 eV.", "Direct absorption that is under 1 per μm, but can still matter in a thick piece, begins at the least direct gap of 5.23 eV.", "Some polarisation reaches 1 per μm at 5.82 eV, but from 5.85 to 7.27 eV none does, and only at 7.65 eV do they all. By axis, it is first reached at 7.33 eV across c and 5.82 eV along c. In between, the strongest absorption falls back to 0.00 per μm, at 6.03 eV.", "Up to 12 eV, the mean ε₂, smoothed by 0.1 eV, has peaks of 0.40 at 8.7 eV and 0.51 at 11.6 eV.", "The shift exceeds the gap that it corrects, so the strength of the absorption near the edge is uncertain. Where that absorption is strong, the index is uncertain too, even at long wavelengths. In a magnet one shift for all transitions is crude, and those within an ion's own shell, which colour many such crystals, are missing. Its magnetic order, with its orbitals, has less symmetry than the given structure, and so adds to any difference between polarisations. Domains, or warmth, would average that part out. r²SCAN misplaces the f levels of Eu, so the transitions from or to them are unreliable.", "A weaker band lies below the main absorption, and the onset at 1 per μm may be either's.", "The remaining notes are on the crystal's structure and ground state.", "Its Eu has a moment of about 6 μB, which marks it as trivalent, or nearly so. The real trivalent ion has no moment in its ground state, since its orbital moment, which is left out here, cancels its spin. r²SCAN also puts its one empty majority-spin 4f level at or just above the Fermi level, which closes any real gap or makes it far too narrow.", "The magnetic order is undecided, since the lowest states are too close to rank with confidence.", "A distortion to a lower symmetry strains the crystal by up to 0.5% and shifts atoms by up to 0.02 Å, which is averaged out in the structure that is given."]}, "run_times": {"this_property": ["HSE06 single point with band energies (10 atoms, 48 k-points, bands at 5 k-points, spin-polarised): 26 s on 16 vCPUs (AMD EPYC).", "r²SCAN single point with independent-particle optics (10 atoms, 192 k-points, 48-point k-mesh for the optics, 94 bands, k·p interpolation between the k-points, spin-polarised): 27 s on 16 vCPUs (AMD EPYC).", "r²SCAN single point with independent-particle optics (10 atoms, 192 k-points, 1 k-point for the optics, 27 empty bands, spin-polarised): 27 s on 16 vCPUs (AMD EPYC).", "Together these used 21 vCPU-minutes."]}}